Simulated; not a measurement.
{"material": "amorphous C₄₀Si₂₅N₁₉H₁₆ at 2.214 g/cm³", "family": "covalent amorphous films", "design": {"base": "C", "second": "Si", "second_percent": 25, "third": "N", "third_percent": 19, "fourth": "H", "fourth_percent": 16, "packing": 79}, "nominal_atomic_percent": {"C": 40.0, "H": 16.0, "N": 19.0, "Si": 25.0}, "method": "One cell of this glass, which learned potentials quenched from the melt and DFT then relaxed. One cell's values scatter about the glass's. Springs hindered gas molecules from forming while it was hot, and where there is Si they also hinder any O from bonding to C or H. The density is an input. So fast a quench leaves far more dangling bonds than a real film has, and the composition may really crystallise or unmix. VASP then calculated the cells in r²SCAN+rVV10 at one k-point, without spin. A cell counts as relaxed if no force is over 0.15 eV/Å. A learned potential proposes how the ions follow a strain or a field, and directions in which it slides are pinned. That can leave one cell's modulus a fifth too high. The moduli are Voigt's averages, an upper bound. Neighbours are counted within 0.4 Å of the sum of their covalent radii but not across four-membered rings, and their means are over the atoms other than hydrogen. The mean bond length averages each kind of bond's median, and leaves out bonds to hydrogen. The formation energy is from the elements' crystals and molecules, whose runs had their own cutoff and k-meshes, with no correction. The electrons' responses are plain r²SCAN's. The spectrum is of independent electrons on a finer mesh, with the empty bands raised by HSE06's shift. The index is at 633 nm, from ε∞ in a finite field, with that spectrum's dispersion. A defect's absorption can pull a cell's index below √ε∞.", "check_against_measurements": {"summary": "Against measurements on deposited films, at their measured densities, this method's mean error, and its root-mean-square error in a change, were: Young's modulus 15% high and 31% (9 cases, and 4 with no value); index 31% high and 76% (10 cases, and 7 with no value); dielectric constant κ 4% low and 23% (13 cases, and 1 with no value). Over amorphous materials of all sorts, they were 1% high and 2% for 50 bond lengths, and 1% high and 13% for 53 coordination numbers. The index did no better than predicting no change. No formation energy or thermal conductivity was compared.", "properties": {"Young's modulus": {"bar": "missed, with an error in a change of 31%, against a bar of 22% and 143% for predicting no change", "least_change_taken_as_resolved": "37%"}, "dielectric constant κ": {"bar": "missed, with an error in a change of 23%, against a bar of 15% and 40% for predicting no change", "least_change_taken_as_resolved": "27%"}, "mean bond length": {"bar": "missed, with an error in a change of 2.7% among films, against a bar of 2% and 22% for predicting no change", "least_change_taken_as_resolved": "4%"}, "mean coordination number": {"bar": "missed, with an error in a change of 13% (15% among films), against a bar of 10% and 69% for predicting no change", "least_change_taken_as_resolved": "17%"}}, "failed": {"refractive index": "an error in a change of 76%, against a bar of 3.5% and 18% for predicting no change"}}, "atoms_in_the_cell": {"C": 45, "H": 19, "N": 21, "Si": 28}, "density_g_per_cm3": 2.214, "youngs_modulus_gpa": 152.892, "mean_coordination": 3.394, "mean_bond_length_angstrom": 1.722, "formation_energy_ev_per_atom": -0.094, "pressure_gpa": -5.348, "bulk_modulus_gpa": 84.375, "shear_modulus_gpa": 63.812, "failures": [], "structure_from_the_learned_potential": {"cubic_cell_side_angstrom": 10.715, "positions_angstrom": {"C": [[5.74, 8.48, 6.652], [5.089, 9.674, 6.894], [8.845, 1.157, 6.994], [1.968, 4.115, 3.539], [9.709, 8.69, 2.94], [1.689, 7.767, 7.189], [10.223, 5.192, 9.741], [9.916, 0.235, 6.518], [0.26, 7.69, 7.046], [6.45, 2.348, 6.095], [5.641, 1.122, 0.523], [7.443, 4.387, 5.193], [5.33, 0.184, 6.221], [6.973, 5.172, 10.258], [1.002, 9.7, 6.282], [8.837, 2.528, 6.374], [8.773, 8.452, 10.277], [7.463, 2.607, 1.623], [6.652, 4.288, 3.958], [6.649, 6.04, 0.53], [2.278, 9.008, 6.549], [7.444, 8.875, 10.219], [10.546, 8.77, 6.1], [1.621, 5.755, 8.571], [6.958, 9.955, 0.227], [7.934, 9.67, 6.374], [10.254, 6.806, 7.812], [7.625, 3.112, 5.946], [9.25, 6.352, 2.51], [6.974, 1.281, 1.223], [0.18, 5.897, 8.713], [7.625, 0.309, 6.778], [8.839, 7.527, 3.214], [9.718, 9.014, 0.365], [10.39, 6.273, 1.677], [7.087, 8.548, 6.015], [7.733, 0.155, 1.105], [8.023, 5.698, 5.466], [0.627, 0.276, 6.413], [0.654, 1.494, 3.26], [5.656, 10.444, 0.053], [2.329, 6.876, 7.981], [6.45, 0.985, 6.455], [9.395, 9.695, 6.289], [0.362, 0.565, 2.004]], "H": [[6.765, 8.368, 9.543], [6.388, 9.521, 2.674], [7.303, 4.48, 3.101], [8.046, 2.588, 2.542], [9.018, 7.546, 9.74], [8.675, 5.439, 2.647], [5.679, 1.852, 10.402], [9.032, 1.279, 8.081], [6.646, 3.311, 1.707], [9.173, 6.89, 7.827], [5.491, 2.801, 5.87], [5.242, 1.152, 3.666], [8.199, 4.421, 8.054], [6.151, 4.713, 9.706], [7.432, 6.532, 1.09], [8.035, 5.908, 6.537], [6.237, 3.295, 3.815], [0.312, 1.021, 4.181], [8.132, 2.993, 0.848]], "N": [[3.756, 8.878, 9.275], [2.084, 4.762, 0.626], [1.054, 1.821, 9.901], [0.526, 6.505, 4.588], [2.952, 0.862, 7.938], [9.981, 3.885, 4.314], [4.101, 6.124, 9.973], [4.583, 8.043, 1.344], [4.389, 5.285, 2.18], [1.647, 9.112, 3.693], [3.058, 3.547, 8.805], [3.017, 1.397, 4.998], [10.608, 3.335, 1.393], [6.02, 7.158, 3.608], [3.225, 2.436, 2.044], [4.272, 9.482, 4.031], [4.995, 7.241, 7.078], [1.237, 2.987, 6.69], [2.964, 5.031, 6.133], [3.209, 6.951, 4.593], [3.088, 10.368, 1.145]], "Si": [[5.293, 5.585, 3.744], [0.295, 4.875, 0.673], [8.526, 4.846, 9.411], [0.462, 1.862, 0.673], [2.668, 1.892, 9.392], [1.649, 9.781, 2.008], [2.042, 5.635, 4.68], [9.959, 5.441, 5.127], [3.489, 9.898, 7.822], [2.393, 2.234, 3.598], [0.153, 8.045, 1.385], [3.996, 7.274, 8.624], [2.785, 4.978, 9.807], [2.998, 4.233, 2.027], [2.022, 1.432, 6.523], [10.374, 3.483, 6.073], [0.247, 3.318, 3.1], [2.94, 8.63, 4.692], [9.415, 10.233, 1.716], [4.44, 0.403, 4.649], [7.494, 7.328, 4.572], [2.218, 4.223, 7.426], [4.197, 9.342, 0.22], [5.298, 8.583, 2.909], [0.217, 8.262, 4.252], [4.866, 6.391, 0.848], [4.275, 6.14, 5.781], [3.717, 1.308, 0.802]]}}, "structure_relaxed_by_dft": {"cubic_cell_side_angstrom": 10.715, "positions_angstrom": {"C": [[5.732, 8.539, 6.593], [5.114, 9.721, 6.886], [8.847, 1.244, 7.241], [1.918, 4.128, 3.535], [9.73, 8.657, 2.84], [1.666, 7.819, 7.177], [10.165, 4.976, 9.547], [9.902, 0.394, 6.52], [0.222, 7.762, 7.052], [6.496, 2.386, 6.074], [5.666, 1.124, 0.538], [7.414, 4.47, 5.334], [5.407, 0.217, 6.153], [6.891, 4.687, 9.877], [0.993, 9.78, 6.301], [8.724, 2.873, 7.106], [8.752, 8.34, 10.399], [7.389, 2.587, 1.808], [6.647, 4.323, 4.073], [6.708, 5.578, 0.176], [2.275, 9.063, 6.533], [7.442, 8.763, 10.376], [10.524, 8.876, 6.111], [1.588, 5.803, 8.555], [7.0, 9.962, 0.252], [7.943, 9.774, 6.428], [10.211, 6.857, 7.791], [7.538, 3.305, 6.201], [9.26, 6.344, 2.415], [6.986, 1.291, 1.25], [0.118, 5.863, 8.651], [7.623, 0.37, 6.97], [8.836, 7.528, 3.114], [9.782, 9.015, 0.334], [10.375, 6.279, 1.548], [7.102, 8.66, 5.957], [7.779, 0.18, 1.099], [8.084, 5.794, 5.428], [0.637, 0.359, 6.454], [0.667, 1.47, 3.272], [5.717, 10.443, 0.034], [2.298, 6.935, 7.976], [6.467, 1.041, 6.52], [9.388, 9.838, 6.288], [0.399, 0.549, 2.009]], "H": [[6.728, 8.207, 9.77], [6.404, 9.543, 2.651], [7.394, 4.469, 3.282], [7.897, 2.455, 2.769], [8.973, 7.379, 9.938], [8.708, 5.414, 2.579], [5.74, 1.831, 10.398], [9.152, 1.095, 8.291], [6.521, 3.231, 1.916], [9.137, 6.984, 7.833], [5.577, 2.719, 5.596], [5.191, 1.172, 3.533], [8.102, 5.354, 7.858], [5.998, 4.343, 9.341], [7.596, 5.938, 0.698], [8.094, 6.097, 6.482], [6.251, 3.324, 3.923], [0.3, 1.016, 4.198], [8.094, 3.104, 1.151]], "N": [[3.78, 8.887, 9.241], [2.045, 4.761, 0.618], [1.115, 1.793, 9.954], [0.463, 6.504, 4.615], [2.992, 0.906, 7.943], [9.968, 3.778, 4.475], [4.088, 6.129, 9.921], [4.728, 7.966, 1.245], [4.425, 5.258, 2.143], [1.627, 9.121, 3.684], [3.054, 3.579, 8.827], [3.057, 1.431, 5.01], [10.56, 3.321, 1.414], [6.028, 7.167, 3.588], [3.22, 2.442, 2.041], [4.268, 9.487, 3.974], [4.973, 7.267, 7.016], [1.222, 3.033, 6.761], [2.958, 5.052, 6.124], [3.157, 6.974, 4.579], [3.167, 10.335, 1.145]], "Si": [[5.3, 5.6, 3.719], [0.234, 4.804, 0.546], [8.525, 4.358, 8.849], [0.472, 1.861, 0.703], [2.704, 1.916, 9.4], [1.695, 9.769, 1.992], [2.01, 5.645, 4.681], [9.94, 5.415, 5.176], [3.515, 9.937, 7.804], [2.393, 2.239, 3.601], [0.244, 8.043, 1.32], [3.996, 7.277, 8.569], [2.749, 5.011, 9.806], [2.972, 4.247, 2.018], [2.05, 1.482, 6.537], [10.317, 3.533, 6.27], [0.188, 3.292, 3.149], [2.934, 8.667, 4.686], [9.462, 10.249, 1.689], [4.48, 0.415, 4.588], [7.511, 7.413, 4.518], [2.223, 4.271, 7.446], [4.258, 9.303, 0.171], [5.32, 8.573, 2.853], [0.195, 8.274, 4.241], [4.986, 6.275, 0.732], [4.245, 6.187, 5.737], [3.75, 1.307, 0.817]]}}, "run_times": ["melt and quenches on learned NEPs in LAMMPS, and an anneal on PET-MAD-S 1.6, 6 runs (113 to 115 atoms): 5,341 to 6,718 s each on 4 vCPUs (AMD EPYC).", "r²SCAN+rVV10 relaxation in VASP, 6 runs (113 to 115 atoms): 482 to 1,259 s each on 16 vCPUs (AMD EPYC, Intel Xeon).", "r²SCAN response to a field in VASP, with no result, 3 runs: 81 to 86 s each on 16 vCPUs (AMD EPYC).", "r²SCAN+rVV10 elastic constants in VASP, 6 runs (113 to 115 atoms): 1,056 to 1,531 s each on 16 vCPUs (AMD EPYC, Intel Xeon).", "HSE06 levels in VASP, 4 runs (113 to 115 atoms): 101 to 910 s each on 16 vCPUs (AMD EPYC).", "r²SCAN optical spectrum in VASP, 4 runs (113 to 115 atoms): 612 to 961 s each on 16 vCPUs (AMD EPYC).", "r²SCAN response to a field in VASP (113 atoms): 2,004 s on 16 vCPUs (AMD EPYC).", "r²SCAN+rVV10 force constants in VASP (113 atoms): 845 s on 16 vCPUs (AMD EPYC)."]}